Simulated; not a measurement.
{"formula": "AsTe", "space_group": "P-3m1", "property": "electric field gradients and quadrupole couplings", "method": {"name": "r²SCAN+rVV10", "program": "dft", "known_error": "In our tests on 74 crystals, 83 quadrupole couplings of various elements lay typically 10% from the measured ones, and within 25% four times in five, though small ones can be far off."}, "notes": ["The gradients are for atoms at rest. Vzz is the tensor's principal value of largest size. A coupling is the size of eQVzz/h, for the isotope's tabulated quadrupole moment Q (Stone, IAEA, INDC(NDS)-0833, 2021). A site's number counts its element's sites in the structure's order.", "Spin–orbit coupling is left out, which can move the gradients at and beside Te. In our tests it moved some heavy elements' by next to nothing, and Bi's in Bi₂Se₃ by over half."], "caution": "Some of these results are doubtful; see the notes after them.", "values": {"sites": {"As1": {"Vzz_1e21_V_per_m2": 1.99, "asymmetry": 0.0, "Vzz_axis": "along c", "isotope": "75As", "quadrupole_coupling_size_MHz": 14.9, "highest_NQR_line_MHz": 7.47}, "As2": {"Vzz_1e21_V_per_m2": 2.64, "asymmetry": 0.0, "Vzz_axis": "along c", "isotope": "75As", "quadrupole_coupling_size_MHz": 19.9, "highest_NQR_line_MHz": 9.94}, "As3": {"Vzz_1e21_V_per_m2": -5.99, "asymmetry": 0.0, "Vzz_axis": "along c", "isotope": "75As", "quadrupole_coupling_size_MHz": 45.0, "highest_NQR_line_MHz": 22.5}, "Te1": {"Vzz_1e21_V_per_m2": -1.48, "asymmetry": 0.0}, "Te2": {"Vzz_1e21_V_per_m2": -5.96, "asymmetry": 0.0}, "Te3": {"Vzz_1e21_V_per_m2": 11.0, "asymmetry": 0.0}}}, "structure": {"cell": {"a": 4.015, "c": 22.981}, "sites": [["As", "2c", 0, 0, 0.1373], ["As", "2d", "1/3", "2/3", 0.2993], ["As", "2d", "1/3", "2/3", 0.5265], ["Te", "2c", 0, 0, 0.369], ["Te", "2d", "1/3", "2/3", 0.0676], ["Te", "2d", "1/3", "2/3", 0.7819]], "relaxed_in": "r²SCAN+rVV10", "starting_structure": "a guess, made by putting other elements into another crystal's structure, and relaxing or resizing it with learned potentials"}, "ground_state": {"method": "r²SCAN+rVV10", "program": "dft", "energy_above_hull_meV_per_atom": 37, "magnetic_order": "none"}, "notes_on_the_results": {"notes": ["By Löwdin's projections, As1's p orbital along the axis of Vzz holds 0.99 electrons, and the two across it 1.02 each on average; As2's p orbital along the axis of Vzz holds 1.00 electrons, and the two across it 1.03 each on average; As3's p orbital along the axis of Vzz holds 1.15 electrons, and the two across it 1.02 each on average. These counts move charge from anions to cations, so they compare only between sites with like neighbours, and to about 0.03 electron. In our tests an imbalance of under 0.2 electron followed the gradient poorly.", "At Te1, Te2 and Te3, a coarser mesh of k-points may change the gradient by up to a quarter, or by 0.04 × 10²¹ V/m² where it is small."]}, "run_times": {"this_property": ["r²SCAN+rVV10 single point with electric field gradients, 2 runs (12 atoms): 14 s (288 k-points) and 18 s (729 k-points) on 16 vCPUs (AMD EPYC).", "r²SCAN+rVV10 single point (12 atoms, 288 k-points): 15 s on 16 vCPUs (AMD EPYC).", "Together these used 13 vCPU-minutes."]}}